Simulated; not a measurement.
{"formula": "BaNdFe2O5", "space_group": "P4/mmm", "property": "altermagnetism and spin splitting", "method": {"name": "r²SCAN+U (U = 2.5 eV on Fe)", "program": "our DFT code", "known_error": "Its classing of a given order agreed with a second analysis for all 137 antiferromagnets in our tests, so it is as sure as the calculated order and structure."}, "notes": ["The class leaves out the moments of the 4f electrons that are held in the core, and so holds only while those have no order of their own.", "The remaining notes are on the crystal's structure and ground state.", "A real form can lie above another if it is made at high pressure or temperature. DFT can also misrank two forms, as r²SCAN puts rutile above anatase, and hcp Co above bcc.", "Nd is calculated as trivalent, with its 4f electrons held in the core, so their moment and levels are left out. Its PAW file is pslibrary's, regenerated with an added f projector that was set by agreement with VASP.", "In our tests on oxides, the gap in r²SCAN with a U missed measured ones by 0.5 eV on average, and was about as often too wide as too narrow.", "r²SCAN+U can choose the wrong magnetic order, or give one to a crystal that really has none."], "caution": "The crystal's structure or ground state is in some doubt; see the notes after the results.", "values": {"is_altermagnet_without_4f_moments": false, "largest_spin_moment_within_a_sphere_without_4f_moments_μB": 3.7}, "structure": {"cell": {"a": 3.974, "c": 7.585}, "sites": [["Ba", "1a", 0, 0, 0], ["Nd", "1b", 0, 0, 0.5], ["Fe", "2h", 0.5, 0.5, 0.2646], ["O", "1c", 0.5, 0.5, 0], ["O", "4i", 0, 0.5, 0.3014]], "relaxed_in": "r²SCAN+U (U = 2.5 eV on Fe)", "starting_structure": "a measured one from the Crystallography Open Database"}, "ground_state": {"method": "r²SCAN+U", "program": "our DFT code", "energy_above_hull_meV_per_atom": 18, "magnetic_order_without_4f_moments": "antiferromagnetic"}, "notes_on_the_results": {"notes": ["In the calculated order, spins are parallel out to 3.57 Å, and opposed in all of the Fe–Fe pairs at 3.97 Å and in all at 4.01 Å. The real crystal's pattern can be another.", "It isn't an altermagnet, since a translation takes one spin's atoms to the other's, which makes the two spins' bands the same at every k-point. None of the orders that were searched is one.", "The remaining notes are on the crystal's structure and ground state.", "Another structure of this formula, one from the Materials Project in space group Pmma, lies 7 meV per atom below the crystal.", "The lowest calculated mixture of competing phases rests on the fitted energy of Fe, with which that metal's compounds are usually off by 0.1 eV for each of its atoms, and seldom by over 0.3. Alloys and other metal-rich compounds of Fe are left out in r²SCAN+U, and one of them might lower the mixture."]}}